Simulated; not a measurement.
{"fragment": "CH3N(C)CH2CNCH2", "formula": "C5H7N2", "face": "Co(0001)", "about": "Part of a network of reactions for the thermal atomic layer deposition of Co on itself. The slab was cut from the crystal at rev-vdW-DF2's lattice (a = 2.478, c = 4.003 Å), and is 6.0 Å thick, with its lowest 50% of atoms held. It's a magnet in rev-vdW-DF2, with up to 1.7 μB on an atom, and the learned potentials that proposed its structures take no spin. In rev-vdW-DF2's tests of this slab with Cl, CO and an adatom, a finer k-mesh than the energies' moved an energy of adsorption by up to 0.02 eV (1.2%), a wider cell (where the site was the same) by 0.01 eV (0.7%), and more held layers by 0.02 eV (0.9%), where the percentages are of those energies' mean size. r²SCAN+rVV10 makes the clean slab a stronger magnet than rev-vdW-DF2 does (1.80 μB an atom against 1.67), and can stand apart on it: counted from CH₄ and H₂, it puts a C atom 0.67 eV higher, against at most 0.13 on the pure metals without spin.", "method": "Plane-wave PAW DFT. rev-vdW-DF2 made the structures and vibrations, from starts that learned potentials proposed, and r²SCAN+rVV10, optB88-vdW and RPBE are single points on those structures. optB88-vdW is close kin to rev-vdW-DF2, so their agreement shows little, and RPBE has no dispersion, so it binds large fragments too weakly. A star marks what is adsorbed. Each fragment is alone in its cell on a clean face, where a film that grows is crowded and rough. Energies are electronic, with no zero-point energy unless they say so. The slab is Co64, with its lowest 32 atoms held, in a cell of 0.85 nm² by 25 Å, with a dipole correction. Its k-mesh is 2×2 shifted for structures and 3×3 shifted for energies, which are extrapolated from a Gaussian smearing of 0.2 eV. Each energy had a search for lower electronic states. rev-vdW-DF2's also tested for a magnet, and the other methods have spin only where it found one. Free molecules and solids were relaxed in rev-vdW-DF2 too, in cells and meshes of their own, and each method has one cutoff for them and the slab. Atoms count as bonded within 1.22 times the sum of their covalent radii plus 0.1 Å, and hollows of different stacking aren't told apart. Wavenumbers are with the slab held still, so by the reduced mass the stretch of a bond to one of its atoms is too low, by up to about half where that atom is much the lighter.", "search": "The learned potential PET-MAD relaxed 112 starts, which were made by docking it at random sites. It then tried 96 changes to the lowest. Another learned potential relaxed 144 more starts. DFT relaxed 5 of the proposed structures.", "known_errors": ["Against 9 binding energies of H, O and small molecules on Ru, Rh and Ir, derived from measurements, the mean absolute error was 0.33 eV (29% of the mean size) in rev-vdW-DF2, 0.49 (43%) in r²SCAN+rVV10, 0.33 (29%) in optB88-vdW and 0.29 (25%) in RPBE. In rev-vdW-DF2, all of them were too strong. RPBE's error is mostly that of NH₃ and two alkanes, which it binds too weakly or not at all. In rev-vdW-DF2, 7 differences between them of over 0.2 eV (0.61 on average) were 25% off, and 100% had the right sign. So rev-vdW-DF2 missed our pass mark (0.2 eV and 25%, with differences under 50% off and 85% right in sign). Trends between faces are barely tested. No measured case had a halogen, a precursor or a large ligand, or was on Mo or a compound.", "A random 75 early fragments were searched again, about three times as hard and from another seed. In rev-vdW-DF2 that found a state over 0.1 eV lower (3% of a mean formation energy) in 6 of them, by at most 0.8 eV. The larger ones among them had had about 50 to 65 starts on PET-MAD, where later ones have 112."], "first_starts_that_became_something_else_on_PET-MAD": {"cyclo[C(NCH2)CH2N(CH3)C]*": 4, "CH2CNCH2* + CH3NC*": 3, "cyclo[CCHN(CH3)CN(CH2)]* + H*": 3, "CH3N(C)CH2CNC* + 2 H*": 1, "others": 3}, "formation_energy_eV": {"reaction": "5 CH4(g) + 2 NH3(g) → CH3N(C)CH2CNCH2* + 9.5 H2(g)", "rev-vdW-DF2": 5.84, "r²SCAN+rVV10": 7.2, "optB88-vdW": 5.89, "RPBE": 8.69, "range": "2.85 eV, 41% of their mean size (1.36 eV without RPBE)", "signs": "agree"}, "in_rev-vdW-DF2": {"bonded": "C to 3 Co; C to 2 Co; N to 2 Co; C to 1 Co", "bonds_to_the_slab_Å": {"C1–Co(s)": [1.81, 1.85, 2.04], "C10–Co(s)": [1.95, 1.97], "N11–Co(s)": [1.88, 2.25], "C12–Co(s)": [2.04]}, "own_bonds_Å": {"C1–N2": 1.35, "N2–C3": 1.45, "N2–C7": 1.46, "C7–C10": 1.51, "C10–N11": 1.37, "N11–C12": 1.4}, "bader_charge_e": -0.93, "bader_charges_e": {"C1": 0.03, "N2": -1.11, "C3": 0.34, "C7": 0.35, "C10": 0.17, "N11": -1.16, "C12": 0.24}, "work_function_eV": {"clean": 5.21, "with_it": 3.67}, "d_band_centre_of_the_bonded_atoms_when_clean_eV": -1.39, "moment_of_the_cell_μB": {"clean": 106.89, "with_it": 102.65}, "largest_move_of_a_slab_atom_Å": 0.2, "wavenumbers_cm-1": "75 106 122 154 157 210 224 254 297 336 352 390 408 482 616 627 674 848 891 911 956 1048 1076 1087 1121 1152 1195 1234 1305 1367 1396 1407 1421 1423 1476 2866 2910 2919 2968 2974 3034 3064", "poses_and_their_eV_above_it_on_the_structures_mesh": [["C to 3 Co; C to 2 Co; N to 2 Co; C to 1 Co", 0.0], ["C to 3 Co; C to 2 Co; N to 2 Co; C to 1 Co", 0.07], ["C to 3 Co (×2); N to 3 Co; C to 1 Co", 0.08], ["C to 3 Co; C to 2 Co; N to 2 Co; C to 1 Co", 0.2]], "structure_Å": "C1 0.00 0.00 1.28; N2 -0.59 -0.08 2.49; C3 -0.36 -1.14 3.45; H4 -1.32 -1.61 3.74; H5 0.15 -0.75 4.35; H6 0.28 -1.90 2.98; C7 -1.44 1.05 2.83; H8 -2.40 0.69 3.24; H9 -0.95 1.68 3.61; C10 -1.61 1.83 1.55; N11 -2.21 3.06 1.54; C12 -3.39 3.51 2.13; H13 -3.94 2.79 2.75; H14 -3.33 4.53 2.52; Co(s) -1.41 -0.75 0.00; Co(s) 1.12 -0.72 0.06; Co(s) -0.23 1.48 0.19; Co(s) -2.68 1.36 -0.01; Co(s) -3.90 3.59 0.15; Co(s) -1.35 3.71 0.00"}, "doubts": ["Some of these results are doubtful; see the notes after them."], "notes_on_the_results": {"doubts": ["It changes the cell's moment by -4.2 μB in rev-vdW-DF2, but by -1.8 in r²SCAN+rVV10, so their magnetic states may differ."]}, "run_times": ["a search for a fragment's poses with the learned potential PET-MAD (78 atoms): 758 s on 16 vCPUs (AMD EPYC).", "relaxations with a learned potential, and not DFT (78 atoms): 27 s on one shared H100.", "rev-vdW-DF2 relaxation of a slab, 6 runs (64 to 78 atoms): 82 to 1,061 s each on 16 vCPUs (AMD EPYC, Intel Xeon).", "rev-vdW-DF2 single point on a slab, with a search for lower electronic states, 3 runs (64 to 78 atoms): 125 to 431 s each on 16 vCPUs (AMD EPYC, Intel Xeon).", "r²SCAN+rVV10 single point on a slab, with a search for lower electronic states, 2 runs (64 to 78 atoms): 301 to 381 s each on 16 vCPUs (AMD EPYC).", "optB88-vdW single point on a slab, with a search for lower electronic states, 2 runs (64 to 78 atoms): 136 to 241 s each on 16 vCPUs (AMD EPYC).", "RPBE single point on a slab, with a search for lower electronic states, 2 runs (64 to 78 atoms): 103 to 153 s each on 16 vCPUs (AMD EPYC).", "rev-vdW-DF2 force constants of an adsorbate by finite differences in the DFT code, 3 runs (78 atoms): 849 to 1,728 s each on 16 vCPUs (AMD EPYC, Intel Xeon)."]}